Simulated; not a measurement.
{"formula": "AcSF", "space_group": "P4/nmm", "property": "relaxed structure and formation energy", "method": {"name": "r²SCAN", "program": "dft", "known_error": "On oxides and halides in our tests, it missed measured formation enthalpies by 0.07 eV per atom and volumes by 1% on average."}, "notes": ["A learned potential took the relaxation's first steps, and DFT finished it. No distortion of lower symmetry was looked for, except any that an order of spins or orbitals brings, so the crystal may be unstable against one.", "The values with spin–orbit coupling rest on a further run, with no atom moved. All the others leave it out.", "The hull is built from a list of measured and predicted phases of these elements, in the same method. Most of those were relaxed by a learned potential and then loosely by DFT, which in a few left the potential's cell as it was.", "The formation energy is relative to fcc Ac, orthorhombic S₈ and F₂ molecules.", "Actinium has no stable isotope, so this crystal is radioactive.", "The gap in r²SCAN is typically 20 to 30% too narrow, by our tests."], "structure": {"origin_choice": 2, "cell": {"a": 4.218, "c": 7.1}, "sites": [["Ac", "2c", 0.25, 0.25, 0.2299], ["S", "2c", 0.25, 0.25, 0.6566], ["F", "2a", 0.75, 0.25, 0]], "relaxed_in": "r²SCAN", "before_relaxation": {"source": "a guess, made by putting other elements into another crystal's structure, and relaxing or resizing it with learned potentials", "space_group": "P4/nmm", "origin_choice": 2, "cell": {"a": 4.203, "c": 7.199}, "sites": [["Ac", "2c", 0.25, 0.25, 0.2342], ["S", "2c", 0.25, 0.25, 0.6573], ["F", "2a", 0.75, 0.25, 0]]}}, "values": {"formation_energy_eV_per_atom": -3.513, "energy_above_hull_meV_per_atom": 0, "cohesive_energy_eV_per_atom": 5.97, "band_gap_eV": 2.4, "gap_is_direct": true, "least_direct_gap_eV": 2.4, "density_g_per_cm3": 7.31, "volume_Å3_per_atom": 21.06, "magnetic_order": "none", "formation_energy_with_spin_orbit_eV_per_atom": -3.505, "band_gap_with_spin_orbit_eV": 2.33, "least_direct_gap_with_spin_orbit_eV": 2.33, "dimensions_of_bonding": 3, "is_polar": false, "nearest_neighbours_Å": {"Ac–F": 2.67, "Ac–S": 3.03}, "neighbours": {"Ac": "4 F at 2.67 Å and 5 S (1 at 3.03 and 4 at 3.09 Å) [1 more S at 4.07 Å]", "S": "5 Ac (1 at 3.03 and 4 at 3.09 Å)", "F": "4 Ac at 2.67 Å"}, "lowest_mixture_of_other_formulas": [{"formula": "Ac2SF4", "space_group": "R-3m", "share_of_atoms": 0.583, "formation_energy_eV_per_atom": -4.131, "structure_is_from": "Alexandria"}, {"formula": "Ac2S3", "space_group": "Pnma", "share_of_atoms": 0.417, "formation_energy_eV_per_atom": -2.536, "structure_is_by_analogy": true}], "energy_above_that_mixture_meV_per_atom": -46}, "notes_on_the_results": {"notes": ["Through its 5 S and 4 F, Ac shares faces with 4 Ac, edges with 8 Ac, and corners with 4 Ac.", "Learned potentials relaxed some other structures of this formula and put them higher, and DFT didn't calculate them. The nearest is in space group R-3m, and is estimated to lie about 125 meV per atom higher.", "The relaxed crystal is itself among the listed phases, one built by analogy with a form of LaSF.", "No moments survive from a start with parallel spins.", "The band gap is direct, at Γ."]}, "run_times": {"relaxation_and_ground_state": ["The learned potential PET-MAD, first guess at the structure, which DFT may not use (6 atoms): 11 s on 4 vCPUs (AMD EPYC).", "r²SCAN single point, 3 runs (6 atoms): from 4 s (75 k-points) to 12 s (64 k-points, spin-polarised) on 4 vCPUs (AMD EPYC), summing to 24 s.", "r²SCAN relaxation (6 atoms, 64 k-points, 6 steps): 21 s on 4 vCPUs (AMD EPYC).", "r²SCAN single point with band energies, 2 runs (6 atoms, 64 k-points): 5 s (bands at 11 k-points) and 9 s (bands at 66 k-points) on 4 vCPUs (AMD EPYC).", "r²SCAN+SOC single point with band energies (6 atoms, 75 k-points, bands at 9 k-points): 25 s on 4 vCPUs (AMD EPYC).", "Together these used 6.3 vCPU-minutes."]}}